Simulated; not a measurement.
{"formula": "Bi2Sn3Te6", "space_group": "R-3m", "property": "refractive index and optical absorption", "method": {"name": "r²SCAN+rVV10 by independent particles, moved to HSE06's gap, without excitons, local fields, phonons or spin–orbit coupling", "program": "dft", "known_error": "In our test on PbTe, whose gap spin–orbit coupling nearly closes, this method falsely made it a solar cell of 28% efficiency."}, "notes": ["Local fields would lower the index and the absorption most for light polarised perpendicular to its layers. In our tests on four layered semiconductors, that index less the one within the layers was 0.2 to 0.6 too high, so a large birefringence may be half the real one, and a small one many times too small or of the wrong sign. If p, d or f levels of Bi and Te form a band edge, spin–orbit coupling mixes them, which can brighten a weak or forbidden transition, though not one that parity forbids, and can shrink the spread between polarisations.", "The onsets share the error of HSE06's gap. In our tests on 56 compounds of Tl, Pb or Bi, HSE06 without spin–orbit coupling missed the measured gap by 0.5 eV on average, and was usually too wide.", "Coordinates of k are in the reciprocal axes of the conventional cell.", "The remaining notes are on the crystal's structure and ground state.", "Without spin–orbit coupling, the gap in r²SCAN+rVV10 of a compound of Pb, Bi or Po can be far wider than the real one, as it is in PbTe and Bi₂Te₃.", "With spin–orbit coupling a gap in r²SCAN+rVV10 is usually too narrow, so it needn't be nearer the real one than the gap without."], "caution": "Some of these results are doubtful; see the notes after them.", "values": {"refractive_index_at_long_wavelengths": 6.03, "electronic_permittivity": 36.4, "refractive_index_at_589_nm": 4.22, "refractive_index_at_589_nm_by_polarisation": {"across c": 4.24, "along c": 4.18}, "birefringence_at_long_wavelengths": 0.291, "birefringence_at_589_nm": 0.053, "abbe_number": null, "onset_of_direct_absorption_at_1_per_μm_eV": 0.64, "onset_above_band_gap_eV": 0.09, "onset_of_direct_absorption_at_10_per_μm_eV": 1.08, "direct_absorption_at_589_nm_per_μm": 120, "efficiency_of_an_ideal_solar_cell_0.5_μm_thick_by_direct_absorption_percent": 16.4}, "structure": {"cell": {"a": 4.439, "c": 64.201}, "sites": [["Bi", "6c", 0, 0, 0.4512], ["Sn", "3a", 0, 0, 0], ["Sn", "6c", 0, 0, 0.2756], ["Te", "6c", 0, 0, 0.0861], ["Te", "6c", 0, 0, 0.1893], ["Te", "6c", 0, 0, 0.3621]], "relaxed_in": "r²SCAN+rVV10", "starting_structure": "a calculated one, made by putting other elements into a structure from the Materials Project or the Crystallography Open Database and relaxing it with the learned potential PET-OMat"}, "ground_state": {"method": "r²SCAN+rVV10", "program": "dft", "energy_above_hull_meV_per_atom": 3, "magnetic_order": "none"}, "notes_on_the_results": {"notes": ["Spin–orbit coupling takes much of HSE06's gap, so this spectrum, which lacks it, may be far from the real one.", "Every transition is moved up by 0.10 eV, which makes the least direct gap 0.56 eV, as in HSE06. That is also its band gap.", "The transition across r²SCAN+rVV10's least direct gap, at the zone-boundary point k = (0, 0, 1.5), is weak: its Kane energy 2|p|²/m is 0.51 eV, as a mean over polarisations (0.00 across c and 1.5 along c). The first transition at that point whose mean Kane energy is 1 eV or more lies 0.17 eV higher.", "Some polarisation reaches 1 per μm at 0.64 eV, and at 0.85 eV all of them do, a spread of 0.21 eV. By axis, it is first reached at 0.64 eV across c and 0.85 eV along c.", "Up to 8 eV, the mean ε₂, smoothed, has peaks of 60 at 1.8 eV and 5.6 at 7.0 eV.", "Light of 589 nm lies above the direct gap, so the index there is the real part of a complex one, which we haven't tested and which can change fast with the wavelength. The mean index doesn't rise from 656 nm to 486, where it is 6.04 and 3.45, so it has no Abbe number.", "Sunlight (AM1.5G) offers 64.5 mA/cm² above the band gap of 0.56 eV, of which a film 500 nm thick on a mirror, with no reflection at its front, absorbs 61.4. With only the radiative loss of a perfect absorber with that gap, a film's efficiency would be 16.4%.", "Spin–orbit coupling, which is left out, leaves little or no band gap, and may move the onsets too. A solar cell's efficiency could be far from this one."]}, "run_times": {"this_property": ["HSE06 single point with band energies (11 atoms, 49 k-points, bands at 6 k-points): 50 s on 16 vCPUs (AMD EPYC).", "r²SCAN+rVV10 single point with independent-particle optics, 2 runs (11 atoms, 121 k-points): 42 s (1 k-point for the optics, 16 empty bands) and 8.1 min (63 empty bands) on 4 vCPUs (AMD EPYC).", "Together these used 48 vCPU-minutes."]}}